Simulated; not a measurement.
{"formula": "MgNbVO6", "space_group": "P4_2nm", "property": "effective masses", "method": {"name": "r²SCAN without spin–orbit coupling or phonons, as the bare bands' conductivity masses, averaged over each edge's carriers at 300 K", "program": "The DFT code and BoltzTraP2 26.3.1"}, "notes": ["A carrier's mass is the harmonic mean over directions.", "The distance to the next band is the least at one k-point, among the states within 0.1 eV of the edge.", "The remaining notes are on the crystal's structure and ground state.", "The gap in r²SCAN is typically 20 to 30% too narrow, by our tests."], "caution": "Some of these results are doubtful; see the notes after them.", "values": {"electron_mass_mₑ": 2.6, "electron_masses_by_direction_mₑ": {"in the ab plane": 4.0, "along c": 1.6}, "electron_density_of_states_mass_mₑ": 5.7, "effective_density_of_conduction_states_at_300_K_per_cm3": 3.4e+20, "conduction_bottom_at": "Γ", "distance_to_the_next_conduction_band_eV": 0.25, "hole_mass_mₑ": 2.1, "hole_masses_by_direction_mₑ": {"in the ab plane": 1.9, "along c": 3.0}, "hole_density_of_states_mass_mₑ": 2.3, "effective_density_of_valence_states_at_300_K_per_cm3": 8.5e+19, "valence_top_at": "Γ", "distance_to_the_next_valence_band_eV": 0.21}, "structure": {"cell": {"a": 4.641, "c": 8.901}, "sites": [["Mg", "2a", 0, 0, 0], ["Nb", "2a", 0, 0, 0.3316], ["V", "2a", 0, 0, 0.6673], ["O", "4c", 0.1865, 0.1865, 0.5166], ["O", "4c", 0.198, 0.198, 0.824], ["O", "4c", 0.2104, 0.2104, 0.1809]], "relaxed_in": "r²SCAN", "starting_structure": "a calculated one from the Alexandria database"}, "ground_state": {"method": "r²SCAN", "program": "dft", "energy_above_hull_meV_per_atom": 101, "magnetic_order": "none"}, "notes_on_the_results": {"notes": ["The gap of these bands, 1.33 eV, is well under HSE06's with spin–orbit coupling, 2.24, so their edges may be other states than the real ones, or have other shapes."], "on_the_method": {"known_error": "These bands' gap is far from HSE06's, which our tests don't cover, and a light band's mass can then be off by a factor of two or more."}}, "run_times": {"this_property": ["r²SCAN single point with band energies, 2 runs (18 atoms, 75 k-points): 16 s (bands at 25 k-points) and 19 s (bands at 40 k-points) on 4 vCPUs (AMD EPYC).", "r²SCAN single point with band energies, 4 runs (18 atoms, 75 k-points): from 17 s (bands at 152 k-points) to 23 s (bands at 320 k-points) on 16 vCPUs (AMD EPYC), summing to 83 s.", "BoltzTraP2, band interpolation and Boltzmann transport (18 atoms, 6 bands, 420 irreducible k-points): 16 s on 4 vCPUs (Intel Xeon).", "Together these used 26 vCPU-minutes."]}}